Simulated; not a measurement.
{"series": "on β-Si₃N₄(0001) with 6.0 NH₂ and 6.0 NH per nm²: first SiH(NMe₂)₃ binds at N–H and loses NMe₂ as HNMe₂; and in this step the radical R takes a hydrogen from the grafted group's NMe₂", "what_changes": "the radical R", "about": "These values are gathered from the members' own records, and the series may have further members that aren't given here. A pair of members is compared in the methods that have both. The methods disagree on it if two put it in opposite orders, each by more than any stated margin, and it's otherwise too close to tell if one is within that margin. Signs are counted likewise. A percentage is null where the mean size is within the margin. Agreement between methods doesn't show that they're right.", "quantities": [{"quantity": "the barrier from the lowest earlier minimum on the surface to the saddle, in eV", "methods_and_checks": ["Plane-wave PAW DFT on slabs in VASP 6.6.1, with no zero-point terms. A learned potential proposed the structures, r²SCAN+rVV10 converged them, and any other method is a single point on those. This sort of step hasn't been checked against measurements. Where 17 of our saddles' energies from the gas were set against experiments, mostly for small molecules on silicon and metals, r²SCAN+rVV10 was off by 0.38 eV on average (70% of their mean size), and too low in 16. On the same structures the error was 0.30 eV (55%) in rev-vdW-DF2, 0.28 eV (51%) in RPBE. These checks, and any counts of repeated searches, are from calculations in our DFT code, another code. On our DFT code's structures for 81 cases, VASP's barriers and energies differed from that code's by a mean 0.016 eV in r²SCAN+rVV10 (1.4% of their mean size), by 0.009 eV or less in HSE06-D3(BJ) and RPBE (under 1%), and by 0.031 eV in rev-vdW-DF2 (3%). In the 38 quickest of 64 cases that were repeated whole, r²SCAN+rVV10's values differed by a median 0.013 eV (1%). But three of those searches ended with another path or site, and had values up to fourfold, or 1.5 eV, apart. RPBE has no dispersion term, so can put a state that dispersion binds, as it does a large adsorbed molecule, far too high. The methods' agreement is therefore also counted without it. A value “on a cluster” is a hybrid's on the slab, corrected to the named method on a cluster that is cut from it, and so isn't independent of that hybrid's."], "members": [{"member": "N", "note": "Its radical was aimed by rule, with no wider search.", "r²SCAN+rVV10": 0.48, "HSE06-D3(BJ)": 0.49, "rev-vdW-DF2": 0.41, "RPBE": 0.37}, {"member": "NH₂", "note": "Its own record lists a doubt. Its radical was aimed by rule, with no wider search.", "r²SCAN+rVV10": 0.0, "CCSD(T) on a cluster": 0.13, "HSE06-D3(BJ)": 0.03, "rev-vdW-DF2": -0.03, "RPBE": -0.01, "ωB97M-V on a cluster": 0.1}], "agreement": {"margin": 0.03, "all methods but RPBE and CCSD(T) on a cluster and ωB97M-V on a cluster": {"on_each_member's_sign": {"agree": 1, "disagree": 0, "too_close_to_tell": 1}, "on_each_pair's_order": {"agree": 1, "disagree": 0}}, "all methods": {"on_each_member's_sign": {"agree": 1, "disagree": 0, "too_close_to_tell": 1}, "on_each_pair's_order": {"agree": 1, "disagree": 0}}, "HSE06-D3(BJ) against r²SCAN+rVV10": {"on_each_member's_sign": {"agree": 1, "disagree": 0, "too_close_to_tell": 1}, "on_each_pair's_order": {"agree": 1, "disagree": 0}, "mean_difference": 0.02, "mean_absolute_difference_as_percent_of_the_mean_size": 8.3, "mean_absolute_difference_in_changes_between_members_as_percent_of_their_mean_size": 4.2}, "rev-vdW-DF2 against r²SCAN+rVV10": {"on_each_member's_sign": {"agree": 1, "disagree": 0, "too_close_to_tell": 1}, "on_each_pair's_order": {"agree": 1, "disagree": 0}, "mean_difference": -0.05, "mean_absolute_difference_as_percent_of_the_mean_size": 20.8, "mean_absolute_difference_in_changes_between_members_as_percent_of_their_mean_size": 8.3}, "RPBE against r²SCAN+rVV10": {"on_each_member's_sign": {"agree": 1, "disagree": 0, "too_close_to_tell": 1}, "on_each_pair's_order": {"agree": 1, "disagree": 0}, "mean_difference": -0.06, "mean_absolute_difference_as_percent_of_the_mean_size": 25.0, "mean_absolute_difference_in_changes_between_members_as_percent_of_their_mean_size": 20.8}}}, {"quantity": "the largest rise on the whole way from the reactants to the products, any desorption included, in eV", "methods_and_checks": ["Plane-wave PAW DFT on slabs in VASP 6.6.1, with no zero-point terms. A learned potential proposed the structures, r²SCAN+rVV10 converged them, and any other method is a single point on those. This sort of step hasn't been checked against measurements. Where 17 of our saddles' energies from the gas were set against experiments, mostly for small molecules on silicon and metals, r²SCAN+rVV10 was off by 0.38 eV on average (70% of their mean size), and too low in 16. On the same structures the error was 0.30 eV (55%) in rev-vdW-DF2, 0.28 eV (51%) in RPBE. These checks, and any counts of repeated searches, are from calculations in our DFT code, another code. On our DFT code's structures for 81 cases, VASP's barriers and energies differed from that code's by a mean 0.016 eV in r²SCAN+rVV10 (1.4% of their mean size), by 0.009 eV or less in HSE06-D3(BJ) and RPBE (under 1%), and by 0.031 eV in rev-vdW-DF2 (3%). In the 38 quickest of 64 cases that were repeated whole, r²SCAN+rVV10's values differed by a median 0.013 eV (1%). But three of those searches ended with another path or site, and had values up to fourfold, or 1.5 eV, apart. RPBE has no dispersion term, so can put a state that dispersion binds, as it does a large adsorbed molecule, far too high. The methods' agreement is therefore also counted without it. A value “on a cluster” is a hybrid's on the slab, corrected to the named method on a cluster that is cut from it, and so isn't independent of that hybrid's."], "members": [{"member": "N", "note": "Its radical was aimed by rule, with no wider search.", "r²SCAN+rVV10": 0.58, "HSE06-D3(BJ)": 0.49, "rev-vdW-DF2": 0.59, "RPBE": 0.43}, {"member": "NH₂", "note": "Its own record lists a doubt. Its radical was aimed by rule, with no wider search.", "r²SCAN+rVV10": 0.2, "CCSD(T) on a cluster": 0.19, "HSE06-D3(BJ)": 0.19, "rev-vdW-DF2": 0.18, "RPBE": 0.01, "ωB97M-V on a cluster": 0.17}], "agreement": {"margin": 0.03, "all methods but RPBE and CCSD(T) on a cluster and ωB97M-V on a cluster": {"on_each_member's_sign": {"agree": 2, "disagree": 0}, "on_each_pair's_order": {"agree": 1, "disagree": 0}}, "all methods": {"on_each_member's_sign": {"agree": 1, "disagree": 0, "too_close_to_tell": 1}, "on_each_pair's_order": {"agree": 1, "disagree": 0}}, "HSE06-D3(BJ) against r²SCAN+rVV10": {"on_each_member's_sign": {"agree": 2, "disagree": 0}, "on_each_pair's_order": {"agree": 1, "disagree": 0}, "mean_difference": -0.05, "mean_absolute_difference_as_percent_of_the_mean_size": 12.8, "mean_absolute_difference_in_changes_between_members_as_percent_of_their_mean_size": 21.1}, "rev-vdW-DF2 against r²SCAN+rVV10": {"on_each_member's_sign": {"agree": 2, "disagree": 0}, "on_each_pair's_order": {"agree": 1, "disagree": 0}, "mean_difference": -0.005, "mean_absolute_difference_as_percent_of_the_mean_size": 3.8, "mean_absolute_difference_in_changes_between_members_as_percent_of_their_mean_size": 7.9}, "RPBE against r²SCAN+rVV10": {"on_each_member's_sign": {"agree": 1, "disagree": 0, "too_close_to_tell": 1}, "on_each_pair's_order": {"agree": 1, "disagree": 0}, "mean_difference": -0.17, "mean_absolute_difference_as_percent_of_the_mean_size": 43.6, "mean_absolute_difference_in_changes_between_members_as_percent_of_their_mean_size": 10.5}}}, {"quantity": "the saddle's energy from the gas, in eV", "methods_and_checks": ["Plane-wave PAW DFT on slabs in VASP 6.6.1, with no zero-point terms. A learned potential proposed the structures, r²SCAN+rVV10 converged them, and any other method is a single point on those. This sort of step hasn't been checked against measurements. Where 17 of our saddles' energies from the gas were set against experiments, mostly for small molecules on silicon and metals, r²SCAN+rVV10 was off by 0.38 eV on average (70% of their mean size), and too low in 16. On the same structures the error was 0.30 eV (55%) in rev-vdW-DF2, 0.28 eV (51%) in RPBE. These checks, and any counts of repeated searches, are from calculations in our DFT code, another code. On our DFT code's structures for 81 cases, VASP's barriers and energies differed from that code's by a mean 0.016 eV in r²SCAN+rVV10 (1.4% of their mean size), by 0.009 eV or less in HSE06-D3(BJ) and RPBE (under 1%), and by 0.031 eV in rev-vdW-DF2 (3%). In the 38 quickest of 64 cases that were repeated whole, r²SCAN+rVV10's values differed by a median 0.013 eV (1%). But three of those searches ended with another path or site, and had values up to fourfold, or 1.5 eV, apart. RPBE has no dispersion term, so can put a state that dispersion binds, as it does a large adsorbed molecule, far too high. The methods' agreement is therefore also counted without it. A value “on a cluster” is a hybrid's on the slab, corrected to the named method on a cluster that is cut from it, and so isn't independent of that hybrid's."], "members": [{"member": "N", "note": "Its radical was aimed by rule, with no wider search.", "r²SCAN+rVV10": 0.29, "HSE06-D3(BJ)": 0.41, "rev-vdW-DF2": 0.15, "RPBE": 0.43}, {"member": "NH₂", "note": "Its own record lists a doubt. Its radical was aimed by rule, with no wider search.", "r²SCAN+rVV10": -0.14, "CCSD(T) on a cluster": 0.19, "HSE06-D3(BJ)": -0.05, "rev-vdW-DF2": -0.3, "RPBE": -0.08, "ωB97M-V on a cluster": 0.13}], "agreement": {"margin": 0.03, "all methods but RPBE and CCSD(T) on a cluster and ωB97M-V on a cluster": {"on_each_member's_sign": {"agree": 2, "disagree": 0}, "on_each_pair's_order": {"agree": 1, "disagree": 0}}, "all methods": {"on_each_member's_sign": {"agree": 1, "disagree": 1}, "on_each_pair's_order": {"agree": 1, "disagree": 0}}, "HSE06-D3(BJ) against r²SCAN+rVV10": {"on_each_member's_sign": {"agree": 2, "disagree": 0}, "on_each_pair's_order": {"agree": 1, "disagree": 0}, "mean_difference": 0.105, "mean_absolute_difference_as_percent_of_the_mean_size": 48.8, "mean_absolute_difference_in_changes_between_members_as_percent_of_their_mean_size": 7.0}, "rev-vdW-DF2 against r²SCAN+rVV10": {"on_each_member's_sign": {"agree": 2, "disagree": 0}, "on_each_pair's_order": {"agree": 1, "disagree": 0}, "mean_difference": -0.15, "mean_absolute_difference_as_percent_of_the_mean_size": 69.8, "mean_absolute_difference_in_changes_between_members_as_percent_of_their_mean_size": 4.7}, "RPBE against r²SCAN+rVV10": {"on_each_member's_sign": {"agree": 2, "disagree": 0}, "on_each_pair's_order": {"agree": 1, "disagree": 0}, "mean_difference": 0.1, "mean_absolute_difference_as_percent_of_the_mean_size": 46.5, "mean_absolute_difference_in_changes_between_members_as_percent_of_their_mean_size": 18.6}}}, {"quantity": "the adsorption energy, in eV", "methods_and_checks": ["Plane-wave PAW DFT on slabs in VASP 6.6.1, with no zero-point terms. A learned potential proposed the structures, r²SCAN+rVV10 converged them, and any other method is a single point on those. This sort of step hasn't been checked against measurements. Where 17 of our saddles' energies from the gas were set against experiments, mostly for small molecules on silicon and metals, r²SCAN+rVV10 was off by 0.38 eV on average (70% of their mean size), and too low in 16. On the same structures the error was 0.30 eV (55%) in rev-vdW-DF2, 0.28 eV (51%) in RPBE. These checks, and any counts of repeated searches, are from calculations in our DFT code, another code. On our DFT code's structures for 81 cases, VASP's barriers and energies differed from that code's by a mean 0.016 eV in r²SCAN+rVV10 (1.4% of their mean size), by 0.009 eV or less in HSE06-D3(BJ) and RPBE (under 1%), and by 0.031 eV in rev-vdW-DF2 (3%). In the 38 quickest of 64 cases that were repeated whole, r²SCAN+rVV10's values differed by a median 0.013 eV (1%). But three of those searches ended with another path or site, and had values up to fourfold, or 1.5 eV, apart. RPBE has no dispersion term, so can put a state that dispersion binds, as it does a large adsorbed molecule, far too high. The methods' agreement is therefore also counted without it. A value “on a cluster” is a hybrid's on the slab, corrected to the named method on a cluster that is cut from it, and so isn't independent of that hybrid's."], "members": [{"member": "N", "note": "Its radical was aimed by rule, with no wider search.", "r²SCAN+rVV10": -0.18, "HSE06-D3(BJ)": -0.08, "rev-vdW-DF2": -0.26, "RPBE": 0.06}, {"member": "NH₂", "note": "Its own record lists a doubt. Its radical was aimed by rule, with no wider search.", "r²SCAN+rVV10": -0.14, "CCSD(T) on a cluster": 0.06, "HSE06-D3(BJ)": -0.07, "rev-vdW-DF2": -0.27, "RPBE": -0.06, "ωB97M-V on a cluster": 0.03}], "agreement": {"margin": 0.03, "all methods but RPBE and CCSD(T) on a cluster and ωB97M-V on a cluster": {"on_each_member's_sign": {"agree": 2, "disagree": 0}, "on_each_pair's_order": {"agree": 0, "disagree": 0, "too_close_to_tell": 1}}, "all methods": {"on_each_member's_sign": {"agree": 0, "disagree": 2}, "on_each_pair's_order": {"agree": 0, "disagree": 1}}, "HSE06-D3(BJ) against r²SCAN+rVV10": {"on_each_member's_sign": {"agree": 2, "disagree": 0}, "on_each_pair's_order": {"agree": 0, "disagree": 0, "too_close_to_tell": 1}, "mean_difference": 0.085, "mean_absolute_difference_as_percent_of_the_mean_size": 53.1, "mean_absolute_difference_in_changes_between_members_as_percent_of_their_mean_size": 75.0}, "rev-vdW-DF2 against r²SCAN+rVV10": {"on_each_member's_sign": {"agree": 2, "disagree": 0}, "on_each_pair's_order": {"agree": 0, "disagree": 0, "too_close_to_tell": 1}, "mean_difference": -0.105, "mean_absolute_difference_as_percent_of_the_mean_size": 65.6, "mean_absolute_difference_in_changes_between_members_as_percent_of_their_mean_size": 125.0}, "RPBE against r²SCAN+rVV10": {"on_each_member's_sign": {"agree": 1, "disagree": 1}, "on_each_pair's_order": {"agree": 0, "disagree": 1}, "mean_difference": 0.16, "mean_absolute_difference_as_percent_of_the_mean_size": 100.0, "mean_absolute_difference_in_changes_between_members_as_percent_of_their_mean_size": 400.0}}}, {"quantity": "the reaction energy, in eV", "methods_and_checks": ["Plane-wave PAW DFT on slabs in VASP 6.6.1, with no zero-point terms. A learned potential proposed the structures, r²SCAN+rVV10 converged them, and any other method is a single point on those. This sort of step hasn't been checked against measurements. Where 17 of our saddles' energies from the gas were set against experiments, mostly for small molecules on silicon and metals, r²SCAN+rVV10 was off by 0.38 eV on average (70% of their mean size), and too low in 16. On the same structures the error was 0.30 eV (55%) in rev-vdW-DF2, 0.28 eV (51%) in RPBE. These checks, and any counts of repeated searches, are from calculations in our DFT code, another code. On our DFT code's structures for 81 cases, VASP's barriers and energies differed from that code's by a mean 0.016 eV in r²SCAN+rVV10 (1.4% of their mean size), by 0.009 eV or less in HSE06-D3(BJ) and RPBE (under 1%), and by 0.031 eV in rev-vdW-DF2 (3%). In the 38 quickest of 64 cases that were repeated whole, r²SCAN+rVV10's values differed by a median 0.013 eV (1%). But three of those searches ended with another path or site, and had values up to fourfold, or 1.5 eV, apart. RPBE has no dispersion term, so can put a state that dispersion binds, as it does a large adsorbed molecule, far too high. The methods' agreement is therefore also counted without it. A value “on a cluster” is a hybrid's on the slab, corrected to the named method on a cluster that is cut from it, and so isn't independent of that hybrid's."], "members": [{"member": "N", "note": "Its radical was aimed by rule, with no wider search.", "r²SCAN+rVV10": 0.4, "HSE06-D3(BJ)": 0.4, "rev-vdW-DF2": 0.33, "RPBE": 0.22}, {"member": "NH₂", "note": "Its own record lists a doubt. Its radical was aimed by rule, with no wider search.", "r²SCAN+rVV10": -0.75, "CCSD(T) on a cluster": -0.69, "HSE06-D3(BJ)": -0.76, "rev-vdW-DF2": -0.84, "RPBE": -0.8, "ωB97M-V on a cluster": -0.75}], "agreement": {"margin": 0.03, "all methods but RPBE and CCSD(T) on a cluster and ωB97M-V on a cluster": {"on_each_member's_sign": {"agree": 2, "disagree": 0}, "on_each_pair's_order": {"agree": 1, "disagree": 0}}, "all methods": {"on_each_member's_sign": {"agree": 2, "disagree": 0}, "on_each_pair's_order": {"agree": 1, "disagree": 0}}, "HSE06-D3(BJ) against r²SCAN+rVV10": {"on_each_member's_sign": {"agree": 2, "disagree": 0}, "on_each_pair's_order": {"agree": 1, "disagree": 0}, "mean_difference": -0.005, "mean_absolute_difference_as_percent_of_the_mean_size": 0.9, "mean_absolute_difference_in_changes_between_members_as_percent_of_their_mean_size": 0.9}, "rev-vdW-DF2 against r²SCAN+rVV10": {"on_each_member's_sign": {"agree": 2, "disagree": 0}, "on_each_pair's_order": {"agree": 1, "disagree": 0}, "mean_difference": -0.08, "mean_absolute_difference_as_percent_of_the_mean_size": 13.9, "mean_absolute_difference_in_changes_between_members_as_percent_of_their_mean_size": 1.7}, "RPBE against r²SCAN+rVV10": {"on_each_member's_sign": {"agree": 2, "disagree": 0}, "on_each_pair's_order": {"agree": 1, "disagree": 0}, "mean_difference": -0.115, "mean_absolute_difference_as_percent_of_the_mean_size": 20.0, "mean_absolute_difference_in_changes_between_members_as_percent_of_their_mean_size": 11.3}}}]}